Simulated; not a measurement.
{"formula": "USnF6", "space_group": "P2/c", "property": "magnetic ground state among collinear orders", "method": {"name": "r²SCAN+rVV10", "program": "dft", "known_error": "On compounds of Ce, Yb and the actinides in our tests, it told rightly whether a magnet has a net moment or is an antiferromagnet in 29 of 41, and gave moments to 30 of 43 that have no magnetic order. Its competing phases and elements may have used any of our builds. Put on one zero, their energies agreed within 0.13 meV per atom in nine of ten, but about one magnetic run in fifty ended in another state."}, "notes": ["The moments are spins alone, and a site's is that within a sphere whose radius is about 0.4 of its atom's shortest bond.", "The values with spin–orbit coupling rest on a further run, with no atom moved and the spins started along c. All the others leave it out. A small change in an actinide's spin doesn't show that the coupling matters little.", "A partly filled 5f shell has several states in r²SCAN, and a calculation can end in one that is up to 0.1 eV per atom above the lowest, with another gap and another ranking of the magnetic orders. In our tests against measurement, r²SCAN bound uranium's fluorides and chlorides too strongly, by 0.06 to 0.24 eV per atom, and most at its highest valences.", "The moments on uranium are the spins alone, without the orbital moment, which opposes the spin and is usually as large or larger. The real moments on uranium, and their order, may be quite different, or they may vanish.", "r²SCAN puts the filled 5f levels of uranium too high and the empty ones too low, so the real gap may be much wider than r²SCAN's, as it was by 1.5 to 2 eV in our tests of three dioxides.", "With spin–orbit coupling a gap in r²SCAN+rVV10 is usually too narrow, so it needn't be nearer the real one than the gap without."], "caution": "Some of these results are doubtful; see the notes after them.", "values": {"magnetic_order": "ferromagnetic", "kind_of_order_is_decided_in_this_method": false, "net_moment_μB_per_formula_unit": 2.0, "magnetisation_T": 0.19, "site_moments_μB": {"U": 1.67}, "with_spin_orbit": {"sizes_of_spin_moments_μB": {"U": 1.56}, "net_spin_moment_μB_per_formula_unit": 1.88}, "without_it_on_the_same_k_points": {"sizes_of_spin_moments_μB": {"U": 1.67}, "net_spin_moment_μB_per_formula_unit": 2.0}, "list_of_orders": [{"order": "parallel spins", "energy_meV_per_magnetic_atom": 0}, {"order": "spins opposed in none of the U–U pairs at 3.89 Å, all at 5.24 Å and all at 5.98 Å", "energy_meV_per_magnetic_atom": 0.0}, {"order": "spins opposed in none of the U–U pairs at 3.89 Å, all at 5.24 Å and none at 5.98 Å", "energy_meV_per_magnetic_atom": 0.1}, {"order": "spins opposed in none of the U–U pairs at 3.89 Å, none at 5.24 Å and all at 5.98 Å", "energy_meV_per_magnetic_atom": 0.1}, {"order": "spins opposed in all of the U–U pairs at 3.89 Å, all at 5.24 Å and none at 5.98 Å", "energy_meV_per_magnetic_atom": 1.5}]}, "structure": {"cell": {"a": 6.886, "b": 5.235, "c": 7.769, "beta": 120.05}, "sites": [["U", "2e", 0, 0.0272, 0.25], ["Sn", "2f", 0.5, 0.5257, 0.25], ["F", "4g", 0.1112, 0.2094, 0.0307], ["F", "4g", 0.2517, 0.3201, 0.4274], ["F", "4g", 0.3184, 0.1817, 0.8058]], "relaxed_in": "r²SCAN+rVV10", "starting_structure": "a guess, made by putting other elements into another crystal's structure, and relaxing or resizing it with learned potentials"}, "ground_state": {"method": "r²SCAN+rVV10", "program": "dft", "energy_above_hull_meV_per_atom": 0}, "notes_on_the_results": {"notes": ["By their coarse meshes of k-points, the list's energies can be several meV off.", "The magnetic order is undecided, since the lowest states are too close to rank with confidence. One of them has opposed spins and no net moment, and the values are for another.", "This is the lowest state found from 13 collinear starts. The list's distances and energies, per U, are from rougher runs with fewer k-points, on the structure relaxed from parallel spins. With the full k-points, and relaxed only where that promised a gain, the best other state lies within 0.1 meV per U of it. The gap depends on the order: in r²SCAN+rVV10 and on the same k-points, another state, with opposed spins and no net moment, has a gap that is 0.05 eV wider. In the rougher runs, an opposed order at +1.5 meV per U has a gap in r²SCAN+rVV10 that is 0.11 eV wider than parallel spins'. The list leaves out further states, from +0.8 up."]}}